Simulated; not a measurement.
{"formula": "Tl2OsBr4F2", "space_group": "C2/m", "property": "electric field gradients and quadrupole couplings", "method": {"name": "r²SCAN+rVV10", "program": "dft", "known_error": "These runs use the DFT code's usual PAW data, as the ground state did."}, "notes": ["The gradients are for atoms at rest. Vzz is the tensor's principal value of largest size. A coupling is the size of eQVzz/h, for the isotope's tabulated quadrupole moment Q (Stone, IAEA, INDC(NDS)-0833, 2021).", "Spin–orbit coupling is left out, which can move the gradients at and beside Tl and Os. In our tests it moved some heavy elements' by next to nothing, and Bi's in Bi₂Se₃ by over half.", "We haven't compared a gradient at Tl and Os with measurement, so the known error doesn't cover it.", "The gradients are those of the magnetic state, whose order, uneven filling of the orbitals or slight distortion can give a site a gradient or an asymmetry that the structure's symmetry forbids. Where it makes a site's atoms differ, the largest is given. An NQR line leaves out the hyperfine field of that order, which would split it.", "The gradient at Os depends on how its open d shell is filled, which spin–orbit coupling, left out here, can change. In our tests on four salts of Fe with nearly degenerate d orbitals, the splittings were mostly 1.6 to 3 times too large.", "The remaining notes are on the crystal's structure and ground state.", "Without a U, the gap in r²SCAN+rVV10 of a compound with moments on an open d shell can be several times too narrow.", "With spin–orbit coupling a gap in r²SCAN+rVV10 is usually too narrow, so it needn't be nearer the real one than the gap without.", "The magnetic orders were compared without spin–orbit coupling, which is strong on Os, and can change which is lowest.", "r²SCAN+rVV10 can choose the wrong magnetic order, or give one to a crystal that really has none."], "caution": "The crystal's structure or ground state is in some doubt; see the notes after the results.", "structure": {"cell": {"a": 11.273, "b": 7.244, "c": 5.671, "beta": 100.48}, "sites": [["Tl", "4i", 0.3341, 0, 0.6957], ["Os", "2a", 0, 0, 0], ["Br", "8j", 0.1004, 0.2465, 0.7997], ["F", "4i", 0.1347, 0, 0.2592]], "relaxed_in": "r²SCAN+rVV10", "starting_structure": "a calculated one from the Alexandria database"}, "values": {"sites": {"Tl": {"Vzz_1e21_V_per_m2": -5.08, "asymmetry": 0.46}, "Os": {"Vzz_1e21_V_per_m2": 15.6, "asymmetry": 0.04, "Vzz_axis": "towards a neighbouring F", "isotope": "189Os", "quadrupole_coupling_size_MHz": 325, "highest_NQR_line_MHz": 163}, "Br": {"Vzz_1e21_V_per_m2": 34.8, "asymmetry": 0.08, "isotope": "79Br", "quadrupole_coupling_size_MHz": 260, "highest_NQR_line_MHz": 130}, "F": {"Vzz_1e21_V_per_m2": 12.7, "asymmetry": 0.07}}}, "ground_state": {"method": "r²SCAN+rVV10", "program": "dft", "energy_above_hull_meV_per_atom": 23, "magnetic_order": "antiferromagnetic"}, "notes_on_the_results": {"notes": ["By Löwdin's projections in the DFT code, Os's d orbitals hold 6.21 electrons, and dxy + dx²−y² − (dxz + dyz)/2 − dz² is +0.91, with z along the axis of Vzz. These counts move charge from anions to cations, so they compare only between sites with like neighbours, and to about 0.03 electron. A positive imbalance makes Vzz more positive, but uneven p orbitals, which aren't counted, often outweigh it.", "The remaining notes are on the crystal's structure and ground state.", "The crystal's relaxation moved far from the starting structure."]}, "run_times": {"this_property": ["r²SCAN+rVV10 single point with electric field gradients (18 atoms, 96 k-points, spin-polarised): 2.3 min on 4 vCPUs (Intel Xeon).", "r²SCAN+rVV10 single point (18 atoms, 96 k-points, spin-polarised): 57 s on 16 vCPUs (Intel Xeon).", "Together these used 24 vCPU-minutes."]}}